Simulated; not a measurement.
{"reaction": "[In(C₃H₄N₂)(H₂O)₅]³⁺ + C₃H₄N₂ ⇌ [In(C₃H₄N₂)₂(H₂O)₄]³⁺ + H₂O", "what": "Binding of C₃H₄N₂, to give In(III) with 2 × pyrazole, at a net charge of +3", "ligand": {"name": "pyrazole", "as_a_neutral_molecule": "C₃H₄N₂", "SMILES_without_its_movable_protons,_and_with_its_donors_numbered": "c1cc[n-:1][n:2]1"}, "about": "An equilibrium in water at 25 °C and infinite dilution, of the sort that decides what wet etches, cleans and polishes dissolve and keep in solution. A complex here has one central atom, and is given in its lowest form found, with whatever number of bound waters that has. Ions and ligands are crossed to fill series, so many of these species would really precipitate, polymerise or react further, or form too slowly to be seen, and none of that is considered.", "series": ["Binding of C₃H₄N₂, to give M(III) with 2 × pyrazole, at a net charge of +3", "Binding of L, with a charge of 0, to give In(III) with 2 × L, at a net charge of +3", "Binding of C₃H₄N₂, to give In(III) with n × pyrazole, at a net charge of +3"], "method": {"solvent": "There are two models of the water, both inside a continuum. The fuller one gives each solute 12 explicit outer waters, beyond any that are bound to its centre. The other has no outer waters. The continuum has no hydrogen bonds, and hydrates small or highly charged ions too weakly, so without outer waters a reaction that neutralises charge is often too favourable by many powers of ten.", "structures": "The learned potential OrbMol-v2, with a cheap continuum and corrections from DFT, searched the number of bound waters, the donors, the protons' places, the shape and the conformation. The lowest forms were then relaxed in B3LYP-D4 by PySCF, in C-PCM water with SMD's radii, with def2-SVP on H to F, def2-TZVP on heavier atoms (less the main groups' f functions), and diffuse functions on N, chalcogens and halogens. They were ranked by their free energy in ωB97M-V, the main method, less 8 kJ/mol for each bound water, which is our estimate of its gain from outer waters. The lowest was given outer waters, as were any close second and any likely form with one or two more bound waters, which may last only among outer ones. The lowest of those was then taken, by that method and the potential's vibrations, or by DFT's own where those were in doubt. It's used in every method. The model with no outer waters uses the form from which that cluster was begun, which needn't be its own lowest. Except under its clusters, a species is described below as it is with no outer waters.", "outer_waters": "The learned potential searched about 250 arrangements of the outer waters on that form, and B3LYP-D4 relaxed the whole of the likeliest cluster in which the solute keeps its protons and ligands. Its vibrations are from one-sided differences of DFT's forces, less the potential's estimate of their anharmonic error. A solute X has the chemical potential of X(H₂O)₁₂, less that of (H₂O)₁₂ at a twelfth of the liquid's concentration. One minimum so stands for the liquid's many arrangements. Bound waters may come off as it relaxes, which leaves more than 12 outer ones, and those further ones are subtracted at water's own chemical potential. The solute's conformation isn't searched again among the waters, so it may keep an inner hydrogen bond that they would really open. A free ligand, or an ion with only water's ligands, usually has the mean of two or three independent searches. Any CCSD(T) value with outer waters is ωB97M-V's, plus what CCSD(T) changes in the reaction without them, in which each proton is for this counted as H₃O⁺ less H₂O. There is none if a species has another form among the waters.", "free_energies": "All methods share the terms for nuclear motion: a rigid rotor with B3LYP-D4's unscaled harmonic vibrations, from differences of its forces, with Grimme's free-rotor entropy for modes under about 100 cm⁻¹. Small imaginary wavenumbers, which waters' nearly free turns often give, count as real. The terms include the spin's multiplicity and the symmetry number, which for a complex and its clusters is that of its donors on the nearest ideal polyhedron, halved if it's chiral and its ligand isn't. A linear complex has the whole molecule's, if that is larger. Other forms, conformers and orbital degeneracy aren't counted. Solutes are at 1 mol/L, and water is the pure liquid.", "energies": "Final energies are single points by PySCF, in the def2-TZVPD basis with density fitting, in SMD's continuum of water at 25 °C, with SMD18's radii for Br and I and at least 2 Å for each metal. Elements past Kr have def2's scalar-relativistic core potentials, and there is no other relativity, no spin–orbit coupling and no counterpoise correction. The second continuum is C-PCM, with 1.2 times the van der Waals radii (1.32 Å for H, and at least 2.4 Å for metals) and no surface tensions. The values in a vacuum are on the same structures. There most ions with two or more negative charges don't bind their last electrons, which only the basis holds in.", "water": "With outer waters, a water molecule's chemical potential is the step from (H₂O)₁₂ to (H₂O)₁₃, by the means of about 16 searches of each. Without them, it's that of one molecule in the continuum, at 55.34 mol/L.", "properties": "Charges, spins and Wiberg's bond orders are of ωB97M-V's orbitals in SMD, in intrinsic atomic orbitals that are built on the free atoms' Hartree–Fock orbitals. The frontier levels are that calculation's too, where the lowest empty one is often a diffuse state, and the dipole is about the centre of mass.", "tests": "Of 464 species that were searched again with twice the starts, 13 came out over 14 kJ/mol lower with outer waters, which is 2.5 powers of ten in a constant, and 13 as much higher. The largest fall was 25 kJ/mol. Of 925 searches of outer waters on ions that had several, 1 ended over 25 kJ/mol above their middle one, or the lower of two. Such a stray is left out, but wouldn't be noticed in a complex with a ligand, which nearly always has only one. In 189 reactions with no outer waters, ωB97M-V/def2-QZVPPD was 2.9 kJ/mol from the main method on average (4.2% of their free energies' mean size). In 189 reactions with no outer waters, ωB97M-V by Psi4 was 0.9 kJ/mol from the main method on average (1.3% of their free energies' mean size).", "runs": "The runs below include those on rival forms, whose warnings needn't apply to the forms that are used."}, "doubts": ["Some of these results are doubtful; see the notes after them."], "results": [{"model": "with 12 outer waters", "equation": "[In(C₃H₄N₂)(H₂O)₅]³⁺ + C₃H₄N₂ ⇌ [In(C₃H₄N₂)₂(H₂O)₄]³⁺ + H₂O", "known_error": "Against 553 binding constants that were measured, or follow from measured constants, ωB97M-V's values with 12 outer waters were 2.5 powers of ten off on average (50% of their mean size), with a mean error of +1.8. The other methods' average misses were: PBE0-D3(BJ) 3.3, r²SCAN-D4 2.9, CCSD(T) 2.5 (on 131). Between like-charged cases that differ only in the ion or the ligand, the 2741 changes were off by 67% of their measured mean size, and 92% of the 1754 of a power of ten or more had the right sign. Within one oxidation state, the 2708 changes were off by 67% of their measured mean size, and 92% of the 1736 of a power of ten or more had the right sign. The check of ωB97M-V, whose marks were 2 powers of ten, 50% and 85%, was missed. For the 270 with a ligand that we class, like this one, as binding by one donor, the mean error was +0.3, with a standard deviation of 1.9. For the 17 with this ion, the mean error was +0.4, with a standard deviation of 2.4. Too few have this case's charges or this ligand to give an error for those.", "scatter": "Independent searches of one solute's outer waters scatter by about 6 kJ/mol, which here is a standard deviation of about 1.5 in the value.", "log₁₀ K of binding": {"ωB97M-V": 2.4, "PBE0-D3(BJ)": 2.1, "r²SCAN-D4": 1.9}, "agreement": "The 3 methods agree in sign, and span 0.5, or 21% of ωB97M-V's value. They share the structures and the model of the water, whose errors aren't in that spread."}, {"model": "with no outer waters", "equation": "[In(C₃H₄N₂)(H₂O)₅]³⁺ + C₃H₄N₂ ⇌ [In(C₃H₄N₂)₂(H₂O)₄]³⁺ + H₂O", "known_error": "Against 553 binding constants that were measured, or follow from measured constants, ωB97M-V's values with no outer waters were 9.3 powers of ten off on average (185% of their mean size), with a mean error of +9.3. The other methods' average misses were: PBE0-D3(BJ) 10.0, r²SCAN-D4 10.1, LC-ωPBE-D3(BJ) 10.4, CCSD(T) 9.1 (on 188). Between like-charged cases that differ only in the ion or the ligand, the 2741 changes were off by 121% of their measured mean size, and 93% of the 1754 of a power of ten or more had the right sign. Within one oxidation state, the 2708 changes were off by 120% of their measured mean size, and 93% of the 1736 of a power of ten or more had the right sign. The check of ωB97M-V, whose marks were 2 powers of ten, 50% and 85%, was missed. For the 270 with a ligand that we class, like this one, as binding by one donor, the mean error was +6.9, with a standard deviation of 5.1. For the 17 with this ion, the mean error was +11.2, with a standard deviation of 5.1. Too few have this case's charges or this ligand to give an error for those.", "log₁₀ K of binding": {"ωB97M-V": 3.1, "PBE0-D3(BJ)": 3.6, "r²SCAN-D4": 2.7, "LC-ωPBE-D3(BJ)": 4.1}, "agreement": "The 4 methods agree in sign, and span 1.4, or 45% of ωB97M-V's value. They share the structures and the model of the water, whose errors aren't in that spread.", "in_another_continuum": {"ωB97M-V in C-PCM": 5.5}}], "free_energy's_parts_kJ_per_mol": {"ωB97M-V energy in a vacuum": -164.1, "ωB97M-V SMD solvation": 127.6, "B3LYP-D4 nuclear motion, with spin and symmetry": 19.0, "total with no outer waters": -17.4, "ωB97M-V change to the model with outer waters": 3.9, "total with 12 outer waters": -13.5}, "species": [{"species": "[In(C₃H₄N₂)(H₂O)₅]³⁺", "spin": "singlet", "coordination_number": 6, "shape": "octahedral", "opposite_each_other": ["H₂O and H₂O", "H₂O and H₂O", "H₂O and ring N of C₃H₄N₂"], "bonds_to_the_centre": [{"donor": "ring N of C₃H₄N₂", "B3LYP-D4_lengths_Å": [2.173], "ωB97M-V_bond_orders": [0.44]}, {"donor": "H₂O", "B3LYP-D4_lengths_Å": [2.199, 2.208, 2.211, 2.217, 2.225], "ωB97M-V_bond_orders": [0.32, 0.32, 0.32, 0.32, 0.3]}], "ωB97M-V_charges_e": {"In": 1.71, "C₃H₄N₂": 0.31, "H₂O, on average": 0.2}, "the_ligands'_movable_protons_are_on": {"ring N": 1}, "most_positive_proton": {"on": "O", "ωB97M-V_charge_e": 0.45, "B3LYP-D4_bond_length_Å": 0.974}, "ωB97M-V_levels_eV": {"highest filled": -10.257, "lowest empty": -0.132}, "ωB97M-V_dipole_D": 12.36, "ωB97M-V_SMD_solvation_energy_kJ_per_mol": -1820.9, "B3LYP-D4_zero_point_energy_kJ_per_mol": 517.9, "symmetry_number": 4, "searched": {"relaxations by the learned potential": 528, "constitutions ranked by DFT": 23, "forms that DFT began to relax": 11}, "other_forms": [{"form": "[In(C₃H₄N₂)(H₂O)₆]³⁺", "spin": "singlet", "shape": "pentagonal bipyramidal", "donors": {"ring N of C₃H₄N₂": 1, "H₂O": 6}, "the_ligands'_movable_protons_are_on": {"ring N": 1}, "free_energy_above_it_with_no_outer_waters_kJ_per_mol": {"ωB97M-V": 17.2, "PBE0-D3(BJ)": 22.8, "r²SCAN-D4": 14.7, "LC-ωPBE-D3(BJ)": 25.4}}], "forms_compared_with_outer_waters": {"about": "Each is from its own search, and as DFT left it. Their free energies are by ωB97M-V and the learned potential's vibrations, and are unsure by about 10 kJ/mol. ", "forms": [{"form": "[In(C₃H₄N₂)(H₂O)₅]³⁺", "spin": "singlet", "shape": "octahedral", "donors": {"ring N of C₃H₄N₂": 1, "H₂O": 5}, "the_ligands'_movable_protons_are_on": {"ring N": 1}, "free_energy_kJ_per_mol": 0}, {"form": "[In(C₃H₄N₂)(H₂O)₆]³⁺", "spin": "singlet", "shape": "pentagonal bipyramidal", "donors": {"ring N of C₃H₄N₂": 1, "H₂O": 6}, "the_ligands'_movable_protons_are_on": {"ring N": 1}, "free_energy_kJ_per_mol": 13}]}, "its_clusters_with_outer_waters": [{"hydrogen_bonds_given_to_the_outer_waters": 10, "hydrogen_bonds_taken_from_them": 3, "ωB97M-V_charge_on_them_e": 0.82, "B3LYP-D4_bonds_to_the_centre_Å": {"ring N of C₃H₄N₂": [2.212], "H₂O": [2.2, 2.203, 2.204, 2.215, 2.215]}, "ωB97M-V_chemical_potential_less_that_with_no_outer_waters_kJ_per_mol": -62.8}]}, {"species": "C₃H₄N₂", "spin": "singlet", "the_ligands'_movable_protons_are_on": {"ring N": 1}, "most_positive_proton": {"on": "N", "ωB97M-V_charge_e": 0.366, "B3LYP-D4_bond_length_Å": 1.018}, "ωB97M-V_most_negative_donor's_charge_e": -0.34, "ωB97M-V_levels_eV": {"highest filled": -9.419, "lowest empty": 1.356}, "ωB97M-V_dipole_D": 3.29, "ωB97M-V_SMD_solvation_energy_kJ_per_mol": -28.4, "B3LYP-D4_zero_point_energy_kJ_per_mol": 186.8, "symmetry_number": 1, "searched": {"relaxations by the learned potential": 132, "constitutions ranked by DFT": 1, "forms that DFT began to relax": 1}, "its_clusters_with_outer_waters": [{"hydrogen_bonds_given_to_the_outer_waters": 1, "hydrogen_bonds_taken_from_them": 2, "ωB97M-V_charge_on_them_e": -0.06, "ωB97M-V_chemical_potential_less_that_with_no_outer_waters_kJ_per_mol": 16.0}, {"hydrogen_bonds_given_to_the_outer_waters": 1, "hydrogen_bonds_taken_from_them": 2, "ωB97M-V_charge_on_them_e": -0.07, "ωB97M-V_chemical_potential_less_that_with_no_outer_waters_kJ_per_mol": 16.1}, {"hydrogen_bonds_given_to_the_outer_waters": 1, "hydrogen_bonds_taken_from_them": 2, "ωB97M-V_charge_on_them_e": -0.06, "ωB97M-V_chemical_potential_less_that_with_no_outer_waters_kJ_per_mol": 13.5}]}, {"species": "[In(C₃H₄N₂)₂(H₂O)₄]³⁺", "spin": "singlet", "coordination_number": 6, "shape": "octahedral", "opposite_each_other": ["H₂O and H₂O", "H₂O and ring N of C₃H₄N₂", "H₂O and ring N of C₃H₄N₂"], "bonds_to_the_centre": [{"donor": "ring N of C₃H₄N₂", "B3LYP-D4_lengths_Å": [2.183, 2.189], "ωB97M-V_bond_orders": [0.43, 0.43]}, {"donor": "H₂O", "B3LYP-D4_lengths_Å": [2.216, 2.226, 2.236, 2.244], "ωB97M-V_bond_orders": [0.31, 0.31, 0.3, 0.29]}], "ωB97M-V_charges_e": {"In": 1.63, "C₃H₄N₂, on average": 0.3, "H₂O, on average": 0.19}, "the_ligands'_movable_protons_are_on": {"ring N": 2}, "most_positive_proton": {"on": "O", "ωB97M-V_charge_e": 0.447, "B3LYP-D4_bond_length_Å": 0.974}, "ωB97M-V_levels_eV": {"highest filled": -10.232, "lowest empty": -0.003}, "ωB97M-V_dipole_D": 14.24, "ωB97M-V_SMD_solvation_energy_kJ_per_mol": -1690.8, "B3LYP-D4_zero_point_energy_kJ_per_mol": 645.5, "symmetry_number": 2, "searched": {"relaxations by the learned potential": 440, "constitutions ranked by DFT": 15, "forms that DFT began to relax": 9}, "other_forms": [{"form": "[In(C₃H₄N₂)₂(H₂O)₅]³⁺", "spin": "singlet", "shape": "pentagonal bipyramidal", "donors": {"ring N of C₃H₄N₂": 2, "H₂O": 5}, "the_ligands'_movable_protons_are_on": {"ring N": 2}, "free_energy_above_it_with_no_outer_waters_kJ_per_mol": {"ωB97M-V": 13.6, "PBE0-D3(BJ)": 19.2, "r²SCAN-D4": 11.3, "LC-ωPBE-D3(BJ)": 21.7}}], "B3LYP-D4_harmonic_wavenumbers_cm⁻¹": "28i 33 38 56 58 83 92 109 111 115 124 133 135 140 155 156 163 201 203 218 231 318 338 356 375 459 474 484 488 585 586 628 629 641 644 664 676 677 689 786 788 903 904 920 920 944 946 962 964 1056 1059 1074 1075 1138 1141 1208 1212 1293 1294 1397 1398 1444 1444 1528 1530 1563 1563 1579 1580 1582 1591 3263 3267 3272 3274 3284 3285 3566 3568 3717 3718 3721 3723 3792 3793 3796 3798", "B3LYP-D4_atoms_Å": "In 0.000 0.000 0.000; C 4.076 -0.140 -1.442; C 4.243 0.974 -0.623; C 2.986 1.190 -0.041; N 2.118 0.266 -0.482; N 2.795 -0.531 -1.329; H 4.769 -0.675 -2.089; H 5.151 1.550 -0.470; H 2.662 1.955 0.662; C 0.081 2.663 3.393; C -0.230 3.640 2.451; C -0.334 2.954 1.234; N -0.103 1.646 1.430; N 0.148 1.488 2.743; H 0.255 2.718 4.466; H -0.362 4.705 2.625; H -0.559 3.324 0.236; O 0.084 -1.784 -1.345; O 0.416 -1.350 1.744; O -2.160 -0.455 0.283; O -0.669 1.223 -1.723; H 2.321 -1.313 -1.783; H 0.353 0.561 3.118; H -0.525 -1.764 -2.104; H -0.053 -2.643 -0.906; H 1.276 -1.805 1.731; H -0.254 -2.037 1.909; H -2.503 -0.283 1.179; H -2.420 -1.367 0.064; H -0.101 1.177 -2.512; H -1.576 1.049 -2.028", "forms_compared_with_outer_waters": {"about": "Each is from its own search, and as DFT left it. Their free energies are by ωB97M-V and the learned potential's vibrations, and are unsure by about 10 kJ/mol. ", "forms": [{"form": "[In(C₃H₄N₂)₂(H₂O)₄]³⁺", "spin": "singlet", "shape": "octahedral", "donors": {"ring N of C₃H₄N₂": 2, "H₂O": 4}, "the_ligands'_movable_protons_are_on": {"ring N": 2}, "free_energy_kJ_per_mol": 0}, {"form": "[In(C₃H₄N₂)₂(H₂O)₅]³⁺", "spin": "singlet", "shape": "capped trigonal prismatic", "donors": {"ring N of C₃H₄N₂": 2, "H₂O": 5}, "the_ligands'_movable_protons_are_on": {"ring N": 2}, "free_energy_kJ_per_mol": 17}]}, "its_clusters_with_outer_waters": [{"hydrogen_bonds_given_to_the_outer_waters": 9, "hydrogen_bonds_taken_from_them": 1, "ωB97M-V_charge_on_them_e": 0.71, "B3LYP-D4_bonds_to_the_centre_Å": {"ring N of C₃H₄N₂": [2.215, 2.221], "H₂O": [2.209, 2.212, 2.221, 2.235]}, "ωB97M-V_chemical_potential_less_that_with_no_outer_waters_kJ_per_mol": -52.7}], "the_first_cluster's_B3LYP-D4_atoms_Å": "In 0.000 0.000 0.000; C 4.139 0.020 -1.283; C 4.237 1.218 -0.579; C 2.952 1.440 -0.061; N 2.133 0.445 -0.430; N 2.868 -0.404 -1.170; H 4.872 -0.553 -1.848; H 5.119 1.842 -0.458; H 2.581 2.258 0.553; C -1.351 3.490 2.234; C -0.683 4.190 1.232; C -0.176 3.200 0.379; N -0.513 1.985 0.839; N -1.222 2.179 1.968; H -1.905 3.829 3.107; H -0.580 5.267 1.134; H 0.412 3.295 -0.532; O 0.466 -1.927 -1.000; O 0.572 -0.855 1.955; O -2.075 -0.643 0.418; O -0.666 0.698 -2.016; H 2.433 -1.260 -1.519; H -1.647 1.378 2.467; H -0.014 -2.035 -1.864; H 0.345 -2.739 -0.433; H 1.411 -1.391 1.874; H -0.100 -1.506 2.289; H -2.296 -0.549 1.389; H -2.275 -1.582 0.137; H -0.627 -0.065 -2.654; H -1.631 0.915 -1.970; O -4.971 -1.215 3.154; H -4.639 -2.029 2.705; H -5.618 -0.831 2.543; O -1.056 -2.839 2.815; H -2.004 -3.045 2.640; H -0.832 -3.230 3.694; O -2.716 -3.048 -0.492; H -1.911 -3.560 -0.667; H -3.054 -2.746 -1.371; O 0.144 -2.337 -5.818; H 0.710 -3.125 -5.820; H 0.684 -1.647 -6.234; O -3.469 -1.813 -2.799; H -4.216 -2.033 -3.375; H -3.614 -0.888 -2.490; O -3.675 -3.382 2.059; H -4.011 -4.274 2.234; H -3.480 -3.352 1.094; O -2.482 -0.151 3.008; H -1.964 -0.870 3.409; H -3.430 -0.412 3.138; O 0.347 -3.930 0.739; H -0.212 -3.651 1.509; H 0.120 -4.852 0.547; O -0.773 -1.648 -3.329; H -1.745 -1.800 -3.316; H -0.439 -1.901 -4.223; O -3.355 0.692 -1.625; H -4.016 1.389 -1.499; H -3.138 0.341 -0.733; O -0.402 -3.916 5.247; H 0.336 -4.544 5.188; H -0.101 -3.249 5.886; O 2.607 -2.571 1.674; H 1.998 -3.224 1.264; H 3.246 -2.346 0.980"}], "notes_on_the_results": {"doubts": ["[In(C₃H₄N₂)(H₂O)₅]³⁺: It has an imaginary wavenumber of 119i cm⁻¹, which was counted as real, so it may not be a minimum."]}, "run_times": ["a search by a learned potential (OrbMol-v2, with a cheap continuum), with single points by B3LYP-D4 in C-PCM water in PySCF, 3 runs (3 to 31 atoms): 18 to 784 s each on 8 vCPUs (AMD EPYC).", "relaxation of the likeliest forms by B3LYP-D4 in C-PCM water, in PySCF, 2 runs (25 to 28 atoms): 122 to 855 s each on 8 vCPUs (AMD EPYC, Intel Xeon).", "a search by a learned potential (OrbMol-v2, with a cheap continuum), with single points and forces by B3LYP-D4 in C-PCM water in PySCF, 2 runs (31 atoms): 723 to 880 s each on 8 vCPUs (AMD EPYC).", "relaxation of the likeliest forms by B3LYP-D4 in C-PCM water, in PySCF, 2 runs (31 to 34 atoms): 535 to 1,483 s each on 16 vCPUs (AMD EPYC, Intel Xeon).", "relaxation of the likeliest forms by B3LYP-D4 in C-PCM water, in PySCF, 2 runs (3 to 9 atoms): 17 to 26 s each on 4 vCPUs (AMD EPYC).", "vibrations by B3LYP-D4 in C-PCM water, in PySCF, 2 runs (3 to 9 atoms): 5 to 80 s each on 4 vCPUs (AMD EPYC, Intel Xeon).", "def2-TZVPD single points in PySCF, in four functionals in SMD water, and in ωB97M-V also in C-PCM and a vacuum, 6 runs (3 to 28 atoms): 11 to 1,543 s each on 4 vCPUs (AMD EPYC, Intel Xeon).", "vibrations by B3LYP-D4 in C-PCM water, in PySCF, 3 runs (25 to 31 atoms): 678 to 1,513 s each on 16 vCPUs (AMD EPYC).", "a search of outer waters by a learned potential (OrbMol-v2, with a cheap continuum), 7 runs (45 to 70 atoms): 779 to 1,914 s each on 32 vCPUs (AMD EPYC, Intel Xeon).", "relaxation with outer waters by B3LYP-D4 in C-PCM water, in PySCF, 4 runs (45 to 61 atoms): 387 to 1,214 s each on 16 vCPUs (AMD EPYC, Intel Xeon).", "def2-TZVPD single points in PySCF, in three functionals in SMD water, 3 runs (61 to 67 atoms): 951 to 1,362 s each on 32 vCPUs (AMD EPYC).", "relaxation with outer waters by B3LYP-D4 in C-PCM water, in PySCF, 3 runs (64 to 70 atoms): 994 to 1,330 s each on 32 vCPUs (AMD EPYC).", "vibrations with outer waters by B3LYP-D4 in C-PCM water, in PySCF, 10 runs (45 to 67 atoms): 1,292 to 7,503 s each on 32 vCPUs (AMD EPYC, Intel Xeon).", "def2-TZVPD single points in PySCF, in three functionals in SMD water, 3 runs (45 atoms): 629 to 768 s each on 16 vCPUs (AMD EPYC).", "a search by a learned potential (OrbMol-v2, with a cheap continuum), with single points and forces by B3LYP-D4 in C-PCM water in PySCF, 2 runs (34 atoms): 883 to 952 s each on 16 vCPUs (AMD EPYC).", "def2-TZVPD single points in PySCF, in four functionals in SMD water, and in ωB97M-V also in C-PCM and a vacuum, 4 runs (31 to 34 atoms): 867 to 1,459 s each on 8 vCPUs (AMD EPYC).", "vibrations by B3LYP-D4 in C-PCM water, in PySCF (34 atoms): 1,037 s on 32 vCPUs (AMD EPYC).", "def2-TZVPD single points in PySCF, in three functionals in SMD water (70 atoms): 1,045 s on 60 vCPUs (AMD EPYC)."]}